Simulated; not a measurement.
{"property": "binding of a point defect to a dislocation", "host": "SiC", "host_structure": "4H", "dislocation": "basal 30° Shockley partial", "burgers_vector": "1/3⟨1-100⟩, 1.78 Å long", "line": "⟨11-20⟩", "glide_plane": "(0001)", "core": "C core", "form": "glide set, with its core atoms paired along the line", "defect": "N in place of C", "series": ["Substitutes for C, and its vacancy, at the basal 30° Shockley partial (C core) in 4H-SiC, by defect", "N in place of C at the dislocations of 4H-SiC, by dislocation"], "definition": "The defect's energy in the perfect crystal less that at its best place found at the core, each over the same cell without it, so that a positive value means attraction. The defect is defined by the atoms added and removed, and may take any shape. The main value has the Fermi level at the middle of each method's own gap, and on each side the charge that HSE06 makes stable there, among those found. The cores' own bands keep their filling.", "cell": "A periodic cell of 896 atoms, 12.3 Å long along the line, has two straight dislocations of opposite sign, joined by a ribbon of single Shockley stacking fault. Each lies 17 Å from the nearest other, and the cell was strained to cancel its mean stress, except along the line. The two cores are chemically unlike. One dislocation takes the defect.", "method": "Plane-wave PAW DFT in our DFT code, at 0 K, with no vibrations or spin–orbit coupling. Every run has a cutoff of 330 eV (the middle of its fade, and below the program's default for many elements) and Gaussian smearing of 0.01 eV. r²SCAN relaxed the structures, at its own lattice. The values in HSE06 and a dielectric-dependent r²SCAN hybrid (15.1% exact exchange, which is 1/ε∞ in r²SCAN) are single points on those. Each supercell's energy follows our DFT code's search for lower electronic states, magnetic ones included. The reference is a perfect supercell of 896 atoms with the same length along the line. Forces are under 0.02 eV/Å, at the k-point (¼, ¼, ¼). Charged cells have Kumagai and Oba's correction, with r²SCAN's static permittivity (a mean of 10.0), and the two cells are aligned by the potential at the atoms farthest from the cores. A charge counts only where our own test finds its carriers bound to the defect, and not spread through the cell or along a core. A carrier that only a hybrid's own relaxation would trap is missed.", "search": "At the core the learned potential PET-MAD made 62 relaxations, from unlike sites and from random leaps. At each charge of the main search another learned potential relaxed 41 starts. DFT relaxed 20 structures: the lowest of those and some sites picked for their strain or bonding, and at other charges its own lowest and some with a bond opened. The perfect crystal was searched likewise, with 10 in DFT.", "known_errors": "This kind of calculation missed its small check against measurements. In Si, r²SCAN binds neutral O 44% and neutral B 90% more strongly than measured, and neutral Au 53% more weakly, though measurements average over sites. A weaker check of sites, mostly against images of nitride alloys, passed with 9 of 10: in eight cases in GaN, AlN and diamond (four from one experiment) r²SCAN puts the solute on the observed side of the core, as its size alone would, and in GaN it picks the dislocation that gathers more Al, but not the one that gathers more Mg. Binding energies in other hosts, and the charge levels, are unchecked. In 15 repeats, a cell with 1.8 times the atoms changed r²SCAN's binding by 0.025 eV (3%) on average, and by up to 0.08 eV (20%) for a charged dopant in GaAs. In 5, a longer line changed it by 0.016 eV (1%) on average. In 29 random cases, two searches from different seeds, one twice as wide and neither with exchanges of atoms, gave main values within 0.05 eV in 25. For a vacancy and an interstitial in SiC they differed by 0.6 and 0.7 eV (19 and 66%). In 6 cases the energy at some charge differed by over 0.1 eV, so the other charges and the levels are less sure. On 67 bindings in 14 semiconductors, r²SCAN in VASP differed by 0.024 eV (2%) on average, and at most by 0.18 eV (43%), for Cu in InP. That leaves out five in which VASP ended in another spin state, and those in which it gave no value. In 58 tests of r²SCAN, PBEsol and RPBE on small cells, these settings gave forces within 0.5% of those at 600 eV with the default cores.", "charge": {"at_the_core": 0, "in_the_perfect_crystal": 1}, "binding_energy_eV": {"r²SCAN": 1.72, "HSE06": 1.34, "dielectric-dependent r²SCAN hybrid": 1.72}, "agreement": "All find attraction. They span 0.38 eV, or 24% of their mean size.", "by_charge": {"+1": {"r²SCAN at the core": "4 Si at 1.84–1.90 Å, 0.0 μB", "r²SCAN in the perfect crystal": "4 Si at 1.91–1.92 Å, 0.0 μB", "binding_eV": {"r²SCAN": 0.42, "HSE06": 0.43}}, "0": {"r²SCAN at the core": "3 Si at 1.74–1.76 Å, 1.0 μB", "r²SCAN in the perfect crystal": "leaves electrons in a band"}, "−1": {"r²SCAN at the core": "3 Si at 1.74–1.76 Å, 0.0 μB", "r²SCAN in the perfect crystal": "3 Si at 1.79–1.80 Å, 0.0 μB, and metastable, as freeing carriers to a band gains 0.61 eV"}, "−3": {"r²SCAN at the core": "leaves electrons in a band", "r²SCAN in the perfect crystal": "leaves electrons in a band"}}, "charge_levels": {"about": "Transitions between the charges that count, in eV above the perfect crystal's valence edge, so with no shallow, hydrogen-like ones. HSE06 has only the charges that r²SCAN makes stable in or near its gap, at the core or in the crystal. The core's are given only within the window in which the clean core stays neutral, as judged by the clean array's bands and by opening a bond to trap two carriers. Here it's narrowed by a deeper trap, which separate runs found by relaxing a guest's charged form without the guest.", "r²SCAN": {"crystal's_gap": 2.61, "in_the_perfect_crystal": "none found", "window": [0.44, 1.7], "at_the_core": {"0/−1": 1.39}, "binding_eV_with_the_Fermi_level_at_the_window's_ends": [0.86, 2.43]}, "HSE06": {"crystal's_gap": 3.14, "in_the_perfect_crystal": "none found", "window": [0.46, 2.39], "at_the_core": {"+1/0": 0.66, "0/−1": 1.75}, "binding_eV_with_the_Fermi_level_at_the_window's_ends": [0.43, 2.8]}}, "by_place": {"about": "r²SCAN's binding at each unlike place that it relaxed, with the charge +1 there and in the perfect crystal. It leaves out 4 where the defect didn't hold that charge or the other dislocation changed, which may be lower. The crystal has hexagonal and cubic sites, and the reference is the lower, so a place of the other sort includes their difference.", "columns": ["x from the core's middle (Å)", "y", "the clean site's volume (% over the crystal's)", "nearest atoms", "binding (eV)"], "rows": [[0.9, -3.0, -4.8, "4 Si at 1.84–1.90 Å", 0.42], [-2.6, -0.4, -4.7, "4 Si at 1.81–1.93 Å", 0.4], [2.6, -0.4, -5.3, "4 Si at 1.81–1.94 Å", 0.3], [-8.5, 9.8, -0.5, "4 Si at 1.91–1.92 Å", -0.08, "between the dislocations"], [1.4, 2.2, 6.9, "4 Si at 1.92–2.00 Å", -0.2]]}, "structures_in_r²SCAN": {"about": "Of the main states. Atoms are given in Å from the guest, with z along the line, and at the core y normal to (0001). The crystal's nearest neighbours are 1.89 Å apart. A Löwdin charge depends on its basis, and suits only a comparison of the two places.", "clean_core": {"period_ang": 6.16, "in_6.16_ang_of_line": {"rings_of_3_4_5_or_7_atoms": {"5": 3}, "atoms_without_their_four_usual_neighbours": {"C bonded to 1 C and 3 Si": 2}}, "shortest_and_longest_bonds_ang": {"Si–C": [1.81, 1.98], "C–C": [1.74, 1.74]}, "least_and_greatest_bond_angle_deg": [89, 128]}, "at_the_core": {"ang_from_the_core's_middle": 0.5, "side": "the extra half-plane's (compressed)", "clean_site's_Voronoi_volume_percent_over_the_crystal's": -4.3, "clean_site's_neighbours": {"C": 1, "Si": 3}, "electron's_potential_energy_at_the_clean_site_over_the_far_atoms'_eV": -0.56, "nearest_atoms": "3 Si at 1.74–1.76 Å", "ang_off_its_site": 0.69, "host_atoms_that_moved_over_0.3_bonds": 1, "Lowdin_charge_e": -0.98, "moment_added_to_the_cell_muB": 1.0, "guest's_Hirshfeld_moment_muB": 0.02, "atoms": ["N 0.00 0.00 0.00", "Si -1.55 0.74 0.29", "Si 1.54 0.75 -0.32", "Si 0.01 -1.76 0.01", "C 2.47 0.15 1.26", "C -2.50 0.15 -1.26", "C -1.74 -2.38 0.13", "C 0.87 -2.36 1.55", "C 0.88 -2.39 -1.55", "C -1.38 2.61 0.58", "C 1.38 2.63 -0.63", "C -2.45 0.15 1.82", "C 2.49 0.15 -1.85", "C 0.01 0.01 -3.13", "Si -1.59 0.78 -2.77", "Si 1.57 0.75 2.85", "Si -0.44 3.25 -0.89"]}, "in_the_perfect_crystal": {"nearest_atoms": "4 Si at 1.91–1.92 Å", "ang_off_its_site": 0.0, "host_atoms_that_moved_over_0.3_bonds": 0, "Lowdin_charge_e": -0.87, "moment_added_to_the_cell_muB": 0.0, "charge_correction_eV": 0.07, "atoms": ["N 0.00 0.00 0.00", "Si 1.80 0.63 0.00", "Si -0.90 0.63 1.56", "Si -0.90 0.63 -1.56", "Si 0.00 -1.92 0.00", "C -0.88 2.50 -1.53", "C 1.76 2.50 0.00", "C -0.88 2.50 1.53", "C 2.65 0.00 1.53", "C 2.65 0.00 -1.53", "C -2.65 0.00 -1.53", "C -2.65 0.00 1.53", "C 0.01 0.00 3.06", "C 0.01 0.00 -3.06", "C -0.88 -2.50 1.53", "C 1.77 -2.50 0.00", "C -0.88 -2.50 -1.53"]}}, "run_times": ["r²SCAN relaxation of the host alone in the dipole's cell, with a search for lower electronic states, in our DFT code (896 atoms): 552 s on 32 vCPUs (AMD EPYC).", "a search of a defect's sites and shapes, with the learned potential PET-MAD, 2 runs (896 atoms): 299 to 442 s each on 16 vCPUs (AMD EPYC).", "r²SCAN relaxation of the defect in the dipole's cell, with a search for lower electronic states, in our DFT code, 18 runs (896 atoms): 649 to 6,726 s each on 32 vCPUs (AMD EPYC, Intel Xeon).", "relaxations with a learned potential, and not DFT, 8 runs (896 atoms): 9 to 19 s each on one shared H100.", "r²SCAN relaxation of the defect in the dipole's cell, with a search for lower electronic states, in our DFT code, 2 runs (896 atoms): 241 to 281 s each on one H100.", "r²SCAN relaxation of the host after the guest has left, in the dipole's cell, with a search for lower electronic states, in our DFT code, 2 runs (896 atoms): 973 to 1,049 s each on 32 vCPUs (AMD EPYC).", "HSE06 single point of the defect in the dipole's cell, with a search for lower electronic states, in our DFT code, 3 runs (896 atoms): 55 to 59 s each on one H200.", "HSE06 single point of the host alone in the dipole's cell, with a search for lower electronic states, in our DFT code (896 atoms): 57 s on one H200.", "r²SCAN relaxation of carriers that the clean core traps, in the dipole's cell, with a search for lower electronic states, in our DFT code, 2 runs (896 atoms): 652 to 792 s each on 32 vCPUs (AMD EPYC).", "HSE06 single point of carriers that the clean core traps, in the dipole's cell, with a search for lower electronic states, in our DFT code (896 atoms): 57 s on one H200.", "dielectric-dependent r²SCAN hybrid single point of the defect in the dipole's cell, with a search for lower electronic states, in our DFT code (896 atoms): 84 s on one H200.", "dielectric-dependent r²SCAN hybrid single point of the host alone in the dipole's cell, with a search for lower electronic states, in our DFT code (896 atoms): 78 s on one H200.", "r²SCAN relaxation of the host alone in the perfect supercell, with a search for lower electronic states, in our DFT code (896 atoms): 455 s on 32 vCPUs (AMD EPYC).", "r²SCAN relaxation of the defect in the perfect supercell, with a search for lower electronic states, in our DFT code, 8 runs (896 atoms): 507 to 2,079 s each on 32 vCPUs (AMD EPYC).", "r²SCAN relaxation of the defect in the perfect supercell, with a search for lower electronic states, in our DFT code, 2 runs (896 atoms): 33 to 34 s each on one H100.", "HSE06 single point of the defect in the perfect supercell, with a search for lower electronic states, in our DFT code, 2 runs (896 atoms): 62 to 63 s each on one H200.", "HSE06 single point of the host alone in the perfect supercell, with a search for lower electronic states, in our DFT code (896 atoms): 61 s on one H200.", "dielectric-dependent r²SCAN hybrid single point of the defect in the perfect supercell, with a search for lower electronic states, in our DFT code (896 atoms): 85 s on one H200.", "dielectric-dependent r²SCAN hybrid single point of the host alone in the perfect supercell, with a search for lower electronic states, in our DFT code (896 atoms): 88 s on one H100."]}